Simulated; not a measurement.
{"formula": "Mg2IrIn", "space_group": "P6_3/mmc", "property": "Mössbauer parameters", "of": {"nucleus": "193Ir"}, "method": {"name": "r²SCAN", "program": "dft", "known_error": "These runs use's own PAW data, which differ from the ground state's."}, "notes": ["Spin–orbit coupling is left out, which can move the gradients at and beside Ir and In. In our tests it moved some heavy elements' by next to nothing, and Bi's in Bi₂Se₃ by over half.", "The line was fitted to shifts from −2.26 to +0.26 mm/s, so one outside that range may be further off."], "structure": {"cell": {"a": 4.625, "c": 8.282}, "sites": [["Mg", "4f", "1/3", "2/3", 0.578], ["Ir", "2c", "1/3", "2/3", 0.25], ["In", "2b", 0, 0, 0.25]], "relaxed_in": "r²SCAN", "starting_structure": "a calculated one from the Open Quantum Materials Database"}, "values": {"sites": {"Ir": {"isomer_shift_mm_per_s": 0.3, "quadrupole_splitting_mm_per_s": 1.09, "Vzz_1e21_V_per_m2": 7.05, "asymmetry": 0, "Vzz_axis": "along c (towards a neighbouring Mg)"}}}, "ground_state": {"method": "r²SCAN", "program": "dft", "energy_above_hull_meV_per_atom": 0, "magnetic_order": "none"}, "notes_on_the_results": {"notes": ["The parameters are for atoms at rest. Velocities are for the γ ray of 73 keV. The splitting has the sign of eQVzz, for the ground level's tabulated quadrupole moment Q of +751 mb (Stone, IAEA, INDC(NDS)-0833, 2021).", "At Ir, a coarser mesh of k-points changes the quadrupole splitting by 0.17 mm/s.", "By Löwdin's projections in the DFT code, Ir's d orbitals hold 8.57 electrons, and dxy + dx²−y² − (dxz + dyz)/2 − dz² is −0.10, with z along the axis of Vzz. These counts move charge from anions to cations, so they compare only between sites with like neighbours, and to about 0.03 electron. A positive imbalance makes Vzz more positive, but uneven p orbitals, which aren't counted, often outweigh it.", "The isomer shift is against Ir metal, from the density at the nucleus by a straight line that is fitted to the measured shifts of 7 sites. So few sites make the known error itself unsure, and five of them are complex ions, which we calculated in salts of our own choice."]}, "run_times": {"this_property": ["r²SCAN single point with electric field gradients (8 atoms, 3,000 k-points): 78 s on 4 vCPUs (Intel Xeon).", "r²SCAN single point with electric field gradients on a coarser k-mesh as a check (8 atoms, 1,568 k-points): 27 s on 4 vCPUs (Intel Xeon).", "r²SCAN single point (8 atoms, 726 k-points): 13 s on 4 vCPUs (AMD EPYC).", "Together these used 7.9 vCPU-minutes."]}}